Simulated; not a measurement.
{"what": "the S 2p, Si 2p and O 1s XPS lines at a defect", "defect": "a dangling bond on Si, backed by three Si (a model of the Pb1 centre)", "passivant": "SH", "place": "0.7 Å into the Si from interface 2, Si(001) under SiO₂", "stack": "SiO₂ on Si(001)", "series": ["XPS lines: one dangling bond's passivants (at H136, a dangling bond on Si, backed by three Si (a model of the Pb1 centre)) in a stack of SiO₂ on Si(001), by the passivant", "XPS lines: SH on the dangling bonds in a stack of SiO₂ on Si(001)"], "model": "The clean cell has 258 atoms and is 12.2 × 12.2 Å in the plane. It repeats 18 Å of Si and 12 Å of amorphous SiO₂, with no vacuum. In the plane the Si has r²SCAN's lattice constant (a = 5.444 Å). The film is one small, fully bonded network of about 2.3 g/cm³, which stands in for the glass. The channel's atoms with one, two and three bonds to O number 2, 6 and 2 at interface 1, and 4, 5 and 2 at interface 2. The cell is one of 48 networks that were annealed by switching bonds under a model of springs, with six H atoms on chosen sorts of site. The learned potential PET-MAD relaxed the lowest, and r²SCAN chose among eight for a low energy, a clean gap, a small field in the channel and a usual density. The cell was aged until 47 anneals and pushes with PET-MAD proposed nothing that r²SCAN put 0.01 eV lower. r²SCAN then relaxed its atoms and its period. A real interface has many local structures, and this is only one.", "method": "XPS binding energies by ΔSCF in VASP 6.6.1, with plane waves to 420 eV and PAW potentials, in the screened hybrid HSE06, the meta-GGA r²SCAN and the GGA PBEsol, each self-consistent. A binding energy is the total energy with one core electron taken from one atom, less the ground state's, with the atoms held. The valence electrons relax about the hole. The hole is spherical and has no spin, and the other core electrons are frozen, so there are no multiplets, spin–orbit splittings, satellites or widths. The structures were relaxed beforehand in our DFT code's HSE06. The runs have the one k-point (¼, ¼, ¼). The electron leaves the cell, and the hole's periodic images are removed by this study's own solution of Komsa and Pasquarello's model, with the layers' calculated optical permittivities. That leaves a lone hole at its nearest interface, with the thick layer on each side going on for ever, and with any layer of under 8.5 Å between them as it is. No layer has free carriers. The defect has the lowest form that a search found near its site, from starts that were built by rule or proposed by learned potentials. It's named as it was built, and its bonds show what it became. Only a few of the added and near atoms have a hole. Most near ones were picked for a bond to an added atom or for the largest change of their potential in our DFT code, so they aren't typical. Each charge has the spin that a search for lower electronic states found in our DFT code, and keeps it with the hole. Of the charges that stayed at the defect, those given are up to three that HSE06 has lowest as the Fermi level crosses the gap of Si, with the one at its top, and the neutral one of a bare O vacancy. None under −4 was tried, and those over +4 only for some impurities and added protons. The defect's own images are removed by that model too, with static permittivities, and its cell is lined up with the clean stack at the far atoms. The PAW files are H, O, S_GW and Si_GW. VASP's warning from BRMIX comes once, as a charged cell's run starts from neutral atoms' densities, and is harmless there. Where mixing didn't settle, a run went on by direct minimisation, and any error from FEXCP is that first try's.", "known_errors": "Against measurements, this study's HSE06 values (r²SCAN's at metals) were off on average by 0.32 eV (28.4%) in 55 shifts of atoms at interfaces or defects (with the right sign in 50 of the 51 of 0.3 eV or more), 0.33 eV (12.1%) in 16 shifts between layers (with the right sign in 16 of the 16 of 0.3 eV or more) and 0.42 eV (42% of a typical shift of 1 eV) in 38 lines counted from another element's or from a metal's Fermi level. Our marks are 25% with nine right signs in ten for each of the first two groups, and 0.5 eV for the third. By those, the first misses. Without GeO₂'s values, whose miss led us to change Ge's PAW file, the first group was 0.29 eV (26.6%) off, and the first misses. 49 more measured values have no calculated one. A measured peak's assignment to a bonding is itself often inferred, and some were measured on another shell, as Ga's and Ge's 3d. Of the shifts in the first two groups, Si's 36 were 0.20 eV (10.8%) off; O's 12 were 0.50 eV (32.1%) off. As a test of the frozen core, HSE06's shifts between gas molecules were set against all-electron ΔSCF in PySCF: S 2p was, on average over 2 shifts, 0.52 eV (7%) too large; Si 2p was, on average over 5 shifts, 0.26 eV (12%) too large; O 1s was, on average over 15 shifts, 0.02 eV (1%) off. In r²SCAN, a cell of twice the area moved six shifts in three clean stacks by up to 0.04 eV (4% of a shift of 1 eV), and a 4 × 4 mesh of k-points by up to 0.01. A shift between two layers includes this model's interface dipole. Its error can only be judged from the band offsets, which have the functional's own error too. In our DFT code's HSE06 its barrier for holes from Si into amorphous SiO₂, as a mean over its interfaces, is 0.74 eV (17%) under the median of 4 laboratories' measurements. Over this study's defects the size checks average 0.02, 0.03 and 0.07 eV at charges 0, ±1 and ±2 (about 9, 3 and 6% of the initial-state changes), though far-reaching forms have none. At ±3 and ±4, where few have one, the correction for the defect's images averages 0.4 eV (25%). No higher charge has one, so those are the least sure. ", "conventions": "A shift is positive where the binding energy is higher, and counts from a layer's mean line in the clean stack: Si 2p from that of the Si and O 1s from that of the amorphous SiO₂. A mean line is that of the layer's regular inner atoms, with their mean initial state and the mean screening of up to three of them. A shift's initial-state part is that of the core's Kohn–Sham level in the ground state, and its final-state part is the rest, which comes from how the hole is screened. Each binding energy is calculated as a difference from the same line in a gas, and put on an absolute scale by the measured S 2p₃/₂ at 170.2 eV in H₂S (as given in Jolly, Lawrence Berkeley Laboratory report LBL-2565, 1974), Si 2p at 107.3 eV in SiH₄ (as given in Ozaki, arXiv:1607.05544, 2016) and O 1s at 539.9 eV in H₂O (as given in Huang, J. Chem. Theory Comput., 20, 7990, 2024). A shift uses no measured value. The valence edge of Si is its bulk's, at the layer's middle in the clean stack, in each functional's own bands, and a crystal's includes spin–orbit coupling. Its distance from this cell's last filled level is our DFT code's, with r²SCAN's for PBEsol. A measurement from the Fermi level is higher by that level's height over the edge. An IAO charge is an atom's charge in our DFT code's intrinsic atomic orbitals, in HSE06, without the hole. Atoms keep their numbers in the clean stack. A depth counts from the plane that divides two layers, which an interface's own atoms can lie on either side of. Both interfaces are Si(001) under SiO₂. Added atoms follow the last. A change is an atom's binding energy with the defect, less its own in the clean stack. Places in Å count from the defect's centre, with z across the layers.", "mean_lines_of_the_clean_stack": [{"line": "Si 2p", "layer": "Si", "inner_atoms": 90, "of_which_a_hole_counts_in_the_mean": 1, "shift_eV": "the zero", "Si 2p binding energy from the valence edge of Si, eV": {"HSE06": 99.15, "r²SCAN": 99.29, "PBEsol": 99.62}, "standard_deviation_of_their_initial_state_shifts_in_PBEsol_eV": 0.07, "slope_of_the_layer's_initial_state_shifts_along_z_in_PBEsol_eV_per_nm": 0.03, "part of the line that is screening by the other layers, in the continuum model, eV": 0.02}, {"line": "Si 2p", "layer": "amorphous SiO₂", "inner_atoms": 23, "of_which_a_hole_counts_in_the_mean": 3, "shift_eV": {"HSE06": 4.09, "r²SCAN": 4.21, "PBEsol": 3.82}, "Si 2p binding energy from the valence edge of Si, eV": {"HSE06": 103.24, "r²SCAN": 103.5, "PBEsol": 103.43}, "standard_deviation_of_their_initial_state_shifts_in_PBEsol_eV": 0.13, "slope_of_the_layer's_initial_state_shifts_along_z_in_PBEsol_eV_per_nm": 0.11, "part of the line that is screening by the other layers, in the continuum model, eV": -0.22}, {"line": "O 1s", "layer": "amorphous SiO₂", "inner_atoms": 42, "of_which_a_hole_counts_in_the_mean": 3, "shift_eV": "the zero", "O 1s binding energy from the valence edge of Si, eV": {"HSE06": 532.3, "r²SCAN": 532.63, "PBEsol": 532.79}, "standard_deviation_of_their_initial_state_shifts_in_PBEsol_eV": 0.1, "slope_of_the_layer's_initial_state_shifts_along_z_in_PBEsol_eV_per_nm": 0.11, "part of the line that is screening by the other layers, in the continuum model, eV": -0.22}], "the_same_atoms_in_the_clean_stack": [{"atom": "Si7", "place": "0.7 Å into the Si from interface 2", "bonds_angstrom": {"H136": 1.486, "Si17": 2.349, "Si16": 2.367, "Si8": 2.403}, "iao_charge": -0.01, "Si 2p shift, eV": {"HSE06": 0.21, "r²SCAN": 0.23, "PBEsol": 0.16}, "parts_of_PBEsol's_shift_eV": {"initial_state": -0.18, "final_state": 0.34}}, {"atom": "O215", "place": "2.9 Å into the amorphous SiO₂ from interface 2", "bonds_angstrom": {"Si143": 1.62, "Si163": 1.622}, "bond_angles_degrees": [131], "iao_charge": -0.93, "O 1s shift, eV": {"HSE06": -0.19, "r²SCAN": -0.21, "PBEsol": -0.2}, "parts_of_PBEsol's_shift_eV": {"initial_state": 0.0, "final_state": -0.2}}], "with_the_defect": [{"charge": "0", "net_spin_moment_mu_B": 0, "Fermi levels at which our DFT code's HSE06 has it lowest of the charges that stayed at the defect, in eV over the valence edge of Si where that layer comes nearest, in a gap of 1.13 eV": [0.0, 1.13], "place": "0.4 Å into the amorphous SiO₂ from interface 2", "new_bonds_angstrom": {"Si7–S259": 2.12, "S259–H260": 1.34}, "atoms_with_a_hole": [{"atom": "S259", "which": "added", "place": "0.7 Å into the amorphous SiO₂ from interface 2", "bonds_angstrom": {"H260": 1.339, "Si7": 2.116}, "bond_angles_degrees": [100], "iao_charge": -0.27, "S 2p₃/₂ binding energy from the valence edge of Si, eV": {"HSE06": 161.74, "r²SCAN": 162.0, "PBEsol": 162.15}}, {"atom": "Si7", "which": "bonded to the added S", "place": "0.8 Å into the Si from interface 2", "bonds_angstrom": {"S259": 2.116, "Si17": 2.329, "Si16": 2.358, "Si8": 2.403}, "iao_charge": 0.1, "Si 2p shift, eV": {"HSE06": 0.48, "r²SCAN": 0.48, "PBEsol": 0.41}, "parts_of_PBEsol's_shift_eV": {"initial_state": 0.14, "final_state": 0.27}, "change_eV": {"HSE06": 0.27, "r²SCAN": 0.25, "PBEsol": 0.25}, "parts_of_PBEsol's_change_eV": {"initial_state": 0.32, "final_state": -0.07}}, {"atom": "O215", "which": "3.3 Å from the defect's centre", "place": "3.0 Å into the amorphous SiO₂ from interface 2", "bonds_angstrom": {"Si163": 1.624, "Si143": 1.628}, "bond_angles_degrees": [131], "iao_charge": -0.93, "O 1s shift, eV": {"HSE06": -0.2, "r²SCAN": -0.21, "PBEsol": -0.19}, "parts_of_PBEsol's_shift_eV": {"initial_state": 0.15, "final_state": -0.34}, "change_eV": {"HSE06": -0.01, "r²SCAN": 0.0, "PBEsol": 0.01}, "parts_of_PBEsol's_change_eV": {"initial_state": 0.15, "final_state": -0.14}}], "near_atoms_angstrom": {"S259": [-0.61, 0.41, -0.22], "H260": [-0.28, -0.59, -1.04], "Si7": [0.89, 0.18, 1.26], "O191": [1.51, 0.17, -2.59], "Si17": [-0.11, 1.86, 2.53], "Si16": [0.94, -1.86, 2.43], "Si8": [3.11, 0.83, 0.61], "O215": [-1.22, -1.69, -2.54], "O209": [2.17, -2.08, -1.34], "O204": [-3.1, -1.33, -0.63], "O205": [1.37, 2.67, -1.67], "O235": [3.33, 1.12, -0.97], "Si143": [-2.73, -1.18, -2.19], "Si170": [2.1, -1.32, -2.76], "O240": [-2.69, 0.35, -2.69], "O257": [-2.42, 3.11, 0.73], "O135": [4.18, -0.32, 0.98], "O229": [1.07, -2.09, -3.75], "O134": [3.63, 2.08, 1.47], "Si163": [-0.55, -2.12, -3.96], "Si27": [2.78, -1.35, 3.81]}, "PBEsol's initial-state changes of the near atoms' lines, with no hole, eV": {"Si7 2p": 0.32, "O191 1s": 0.03, "Si17 2p": -0.11, "Si16 2p": -0.02, "Si8 2p": -0.02, "O215 1s": 0.15, "O209 1s": 0.07, "O204 1s": -0.06, "O205 1s": -0.09, "O235 1s": 0.03, "Si143 2p": 0.05, "Si170 2p": 0.06, "O240 1s": 0.05, "O257 1s": -0.03, "O135 1s": 0.0, "O229 1s": 0.08, "O134 1s": 0.02, "Si163 2p": 0.07, "Si27 2p": 0.01}}], "agreement_of_the_functionals_on_the_changes": {"margin": 0.1, "all methods": {"on_each_atom's_sign": {"agree": 1, "disagree": 0, "too_close_to_tell": 1}, "on_each_pair's_order": {"agree": 1, "disagree": 0}}, "r²SCAN against HSE06": {"on_each_atom's_sign": {"agree": 1, "disagree": 0, "too_close_to_tell": 1}, "on_each_pair's_order": {"agree": 1, "disagree": 0}, "mean_difference": -0.005, "mean_absolute_difference_as_percent_of_the_mean_size": 10.7, "mean_absolute_difference_in_changes_between_atoms_as_percent_of_their_mean_size": 10.7}, "PBEsol against HSE06": {"on_each_atom's_sign": {"agree": 1, "disagree": 0, "too_close_to_tell": 1}, "on_each_pair's_order": {"agree": 1, "disagree": 0}, "mean_difference": 0.0, "mean_absolute_difference_as_percent_of_the_mean_size": 14.3, "mean_absolute_difference_in_changes_between_atoms_as_percent_of_their_mean_size": 14.3}}, "median minutes for one hole on 32 CPUs, with each functional starting from the last one's orbitals": {"PBEsol": 4.8, "r²SCAN": 5.8, "HSE06": 21.1}, "run_times": ["single points of the ground state in VASP, in PBEsol, then r²SCAN, then HSE06, 2 runs (258 to 259 atoms): 2,171 to 2,291 s each on 32 vCPUs (AMD EPYC, Intel Xeon).", "single points with a core hole in VASP, in PBEsol, then r²SCAN, then HSE06, 12 runs (258 to 259 atoms): 1,151 to 2,900 s each on 32 vCPUs (AMD EPYC, Intel Xeon)."]}